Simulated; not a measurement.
{"formula": "Ni2PdPt", "space_group": "P4/mmm", "property": "orbital make-up of the electronic states", "method": {"name": "r²SCAN, with Löwdin's projections of the states", "program": "our DFT code", "known_error": "In our tests on 61 crystals, our DFT code and VASP agreed within 0.05 eV on a centre and 1 point on a share nine times in ten, but another choice of orbitals often changes a share by 10 to 60% of itself, and typically moves a centre by 0.1 eV, or by 0.3 for an early metal's d and 0.7 for a metal's p."}, "notes": ["Our DFT code projects the states on free atoms' orbitals, made orthogonal by Löwdin's method, and our own script averages over energy, so counts and shares are approximate.", "A shell's centre is the mean energy of the middle 80% of its filled states, over all its element's atoms, and its marks are the means around their 10% and 90% points. Its count includes its share of the bonds, so a formally empty shell has one too.", "Energies are from the Fermi level, and states are counted down to −12 eV. A shell may have gaps between its marks, so its centre is a mean and needn't be a level. Weight in a distant band can pull a mark far out, and the centre too.", "Densities of states are of both spins, and are converged to about 5%, except beside narrow peaks and in dips. Those at the Fermi level are averaged over about 0.1 eV, so beside a steep edge they take in its tail.", "The rest of the states lies in shells that aren't named, such as most elements' outer s, or in no orbital, as between the atoms. Most metals' empty p shells aren't projected on, so their neighbours' counts and shares take in part of that weight.", "These states are calculated without spin–orbit coupling, which would split Pt 5d.", "The remaining notes are on the crystal's structure and ground state.", "r²SCAN can give a metal moments that are too large, or that the real one lacks, and can choose the wrong order."], "values": {"filled_shells": {"Ni 3d": {"electrons_per_atom": 8.7, "centre_eV": -1.99, "lower_mark_eV": -4.3, "upper_mark_eV": -0.5}, "Pd 4d": {"electrons_per_atom": 9.3, "centre_eV": -3.45, "lower_mark_eV": -5.6, "upper_mark_eV": -1.1}, "Pt 5d": {"electrons_per_atom": 9.1, "centre_eV": -3.56, "lower_mark_eV": -5.6, "upper_mark_eV": -1.0}}, "states_at_the_fermi_level_per_eV_per_atom": 1.2, "mean_states_per_eV_per_atom_in_ranges_from_the_fermi_level": {"−1.5 to 0 eV": 1.75, "−0.3 to 0 eV": 1.19, "0 to 0.3 eV": 1.07, "0 to 1.5 eV": 0.61}, "shares_at_the_fermi_level_percent": {"Ni 3d": 68, "Pt 5d": 12, "Pd 4d": 12, "the rest": 8}, "states_at_the_fermi_level_per_eV_per_atom_of_its_element": {"Ni 3d": 1.64, "Pd 4d": 0.56, "Pt 5d": 0.59}}, "structure": {"cell": {"a": 3.826, "c": 3.553}, "sites": [["Ni", "2e", 0, 0.5, 0.5], ["Pd", "1a", 0, 0, 0], ["Pt", "1c", 0.5, 0.5, 0]], "relaxed_in": "r²SCAN", "starting_structure": "a calculated one from the Alexandria database"}, "ground_state": {"method": "r²SCAN", "program": "our DFT code", "energy_above_hull_meV_per_atom": 31, "magnetic_order": "ferromagnetic"}, "notes_on_the_results": {"notes": ["Within 1.5 eV of the Fermi level the density of states, per eV and atom and averaged over about 0.1 eV, is highest (2.53) at −1.25 eV. Within 1.5 eV of the Fermi level it is lowest (0.23) at +1.40 eV."]}, "run_times": {"this_property": ["Our DFT code, r²SCAN single point with density of states (4 atoms, 810 k-points, 5,491-point k-mesh for the density of states, spin-polarised): 32 s on 4 vCPUs (AMD EPYC)."]}}